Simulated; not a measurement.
{"formula": "V4O9", "space_group": "Pnma", "property": "vacancy", "of": {"defect": "O vacancy", "charge": 0}, "method": {"name": "r²SCAN+U (U = 1 eV on V) supercell, relaxed in a fixed cell", "program": "dft"}, "notes": ["Those differ slightly, which adds to the error of any difference between the runs, and can by itself fail a check.", "An element's sites are numbered in the order in which the structure lists them.", "The remaining notes are on the crystal's structure and ground state.", "r²SCAN+U can choose the wrong magnetic order, or give one to a crystal that really has none.", "A U can give moments to a compound with one d electron that really has none, as it does the metal SrVO₃, and VO₂, whose ions really pair."], "caution": "The crystal's structure or ground state is in some doubt; see the notes after the results.", "structure": {"cell": {"a": 17.733, "b": 3.624, "c": 9.4}, "sites": [["V", "4c", 0.0068, 0.25, 0.2292], ["V", "4c", 0.1838, 0.25, 0.0447], ["V", "4c", 0.3335, 0.25, 0.2952], ["V", "4c", 0.4194, 0.25, 0.96], ["O", "4c", 0.051, 0.25, 0.4501], ["O", "4c", 0.1073, 0.25, 0.1423], ["O", "4c", 0.1557, 0.25, 0.8427], ["O", "4c", 0.2609, 0.25, 0.1852], ["O", "4c", 0.2978, 0.25, 0.4875], ["O", "4c", 0.3337, 0.25, 0.9147], ["O", "4c", 0.4116, 0.25, 0.1565], ["O", "4c", 0.4541, 0.25, 0.4089], ["O", "4c", 0.476, 0.25, 0.7762]], "relaxed_in": "r²SCAN+U (U = 1 eV on V)", "starting_structure": "a measured one from the Crystallography Open Database"}, "values": {"formation_energy_with_its_atom_put_in_its_element_eV": null, "element_as": null, "change_of_net_moment_muB": null}, "ground_state": {"method": "r²SCAN+U", "program": "dft", "energy_above_hull_meV_per_atom": 9, "magnetic_order": "ferromagnetic", "kind_of_order_is_decided_in_this_method": false}, "notes_on_the_results": {"notes": ["Its energy isn't settled. It changes the moments of atoms over 5.0 Å away by up to 0.7 μB, so the supercell has left the crystal's magnetic state. In a supercell of 156 atoms that repeats every 9.4 Å, the calculation gave 2.28 eV for the vacancy on O2, against O₂'s fitted energy. The vacancy is set against the supercell relaxed without it, which lies 0.07 eV under the undistorted crystal. The cell's net moment changed by +2.00 μB. A lone vacancy's energy in this crystal may be very different, so nothing here counts as a value. A learned potential (PET-OMat) finds the crystal itself ready to distort, as DFT does, so DFT started from the undistorted crystal. Other minima weren't looked for, and one may be lower.", "The remaining notes are on the crystal's structure and ground state.", "Started from a learned potential's guess instead, DFT relaxes the crystal into another form, with space group Pnma and 11.75 Å³ per atom, which is 3 meV per atom lower.", "The magnetic order is undecided, since the lowest states are too close to rank with confidence.", "The crystal comes out as a metal with its U, which suits insulators: a U favours moments, and an order of charges or orbitals that would open a gap can be missed."]}, "run_times": {"this_property": ["Choice of a supercell: 1 s on 16 vCPUs (AMD EPYC).", "The learned potential PET-OMat, relaxations of a supercell with a vacancy (155 atoms, 9 defect positions): 7.4 min on 16 vCPUs (AMD EPYC).", "r²SCAN+U relaxation in a fixed cell, 9 runs (12 k-points, spin-polarised): from 24 min (155 atoms, 14 steps) to 50 min (155 atoms, 21 steps) on 16 vCPUs (AMD EPYC), summing to 5.6 h.", "r²SCAN+U relaxation in a fixed cell (155 atoms, 12 k-points, spin-polarised, 28 steps): 3.7 h on 32 vCPUs (AMD EPYC).", "r²SCAN+U single point, 2 runs (52 atoms, spin-polarised): 41 s (36 k-points) and 1.9 min (240 k-points) on 16 vCPUs (AMD EPYC).", "r²SCAN+U single point, 3 runs (80 k-points, spin-polarised): from 21 min (156 atoms) to 30 min (155 atoms) on 32 vCPUs (Intel Xeon), summing to 81 min.", "Together these used 254 vCPU-hours.", "Its runs, timed or not, include those on the perfect crystal, but not any shared ones behind its element's energy."]}}